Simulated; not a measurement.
{"formula": "Ni3Ge2O5(OH)4", "space_group": "P31m", "property": "band gap", "method": {"name": "HSE06, without phonons or spin–orbit coupling", "program": "dft", "known_error": "In our tests on 44 magnetic insulators of 3d metals, HSE06 missed the measured gap, mostly an edge of absorption, by 0.7 eV on average, and was usually too wide."}, "notes": ["Excitations within a partly filled d shell can absorb light far below this gap.", "The remaining notes are on the crystal's structure and ground state.", "r²SCAN+U+rVV10 can choose the wrong magnetic order, or give one to a crystal that really has none."], "caution": "The crystal's structure or ground state is in some doubt; see the notes after the results.", "structure": {"cell": {"a": 5.37, "c": 7.352}, "sites": [["Ni", "3c", 0.3309, 0, 0], ["Ge", "2b", "1/3", "2/3", 0.3859], ["O", "1a", 0, 0, 0.1475], ["O", "2b", "1/3", "2/3", 0.1526], ["O", "3c", 0.5888, 0, 0.4807], ["O", "3c", 0.6652, 0, 0.8705], ["H", "1a", 0, 0, 0.2785], ["H", "3c", 0.6607, 0, 0.7391]], "relaxed_in": "r²SCAN+U+rVV10 (U = 2.4 eV on Ni)", "starting_structure": "a calculated one from the Open Quantum Materials Database"}, "values": {"band_gap_eV": 3.15, "gap_type": "direct", "valence_top_at": "Γ", "conduction_bottom_at": "Γ", "least_direct_gap_eV": 3.15, "sizes_of_the_largest_moments_within_atomic_spheres_μB": {"Ni": 1.72}}, "ground_state": {"method": "r²SCAN+U+rVV10", "program": "dft", "energy_above_hull_meV_per_atom": 11, "band_gap_eV": 1.98, "magnetic_order": "ferromagnetic", "kind_of_order_is_decided_in_this_method": false}, "notes_on_the_results": {"notes": ["Both edges belong to the majority spin.", "The remaining notes are on the crystal's structure and ground state.", "The magnetic order is undecided, since the lowest states are too close to rank with confidence."]}, "run_times": {"this_property": ["HSE06 single point with band energies (18 atoms, 48 k-points, bands at 3 k-points, spin-polarised): 54 s on 16 vCPUs (AMD EPYC)."]}}